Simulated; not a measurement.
{"formula": "TbFeO3", "space_group": "Pnma", "property": "the electronic and static permittivities, Born charges and optical vibrations at Γ", "method": {"name": "the dielectric response, starting from the crystal as relaxed in RPBE", "program": "our DFT code", "run_in": "RPBE", "as_run": ["Our DFT code calculated the response to a field and the vibrations at Γ by perturbation theory in RPBE, for the relaxed crystal, in its magnetic order."], "by_quantity": ["birefringence: RPBE, of the electrons alone, at long wavelengths; in size", "refractive index: RPBE, of the electrons alone, at long wavelengths"], "in_general": "Perturbation theory gives the electronic permittivity and, except in most magnets, the Born charges. Where it can't take the ground state's functional, another stands in. Harmonic vibrations give the ions' part. Against measurements, r²SCAN's electronic permittivity was typically 5% off (HSE06's 2%), at worst 31% high or 66% low, and the top frequency 3%. Across 120 crystals, r²SCAN's static permittivity was typically 4% off below 20, and 21% above. Our DFT code gives the electrons' response and force constants. A repeat uses VASP. Our own scripts take slopes where runs give only forces or Berry phases, impose symmetry and sum rules, find the modes, and apply Gonze and Lee's formulas.", "caveats": ["In our tests r²SCAN's ε∞ was 7% above measurement in GaAs, but 29% in Cu₂O, whose band edge has d states.", "Our PAW files hold the 4f electrons of Tb in the core, as those of a trivalent ion, so its 4f moments and levels are left out unless a method treats that shell by name."]}, "notes": ["Our DFT code calculated the response to a field and the vibrations at Γ by perturbation theory in RPBE, for the relaxed crystal, in its magnetic order."], "caution": "Some of these results are doubtful; see the notes after them.", "values": {"electronic_permittivity": 9.85, "static_permittivity": 55.1, "refractive_index": 3.138, "birefringence": 0.15, "lowest_optical_vibration_at_Γ_in_cm⁻¹": 65, "highest_vibration_at_Γ_without_the_longitudinal_shift_in_cm⁻¹": 535, "highest_vibration_at_Γ_with_the_longitudinal_shift_in_cm⁻¹": 535}, "structure": {"cell": {"a": 5.71, "b": 7.756, "c": 5.36}, "sites": [["Tb", "4c", 0.0707, 0.25, 0.4798], ["Fe", "4a", 0, 0, 0], ["O", "4c", 0.4605, 0.25, 0.6124], ["O", "8d", 0.1946, 0.5579, 0.6956]], "relaxed_in": "RPBE", "starting_structure": "a measured one from the Crystallography Open Database"}, "notes_on_the_results": {"notes": ["Electronic permittivity ε∞, with the ions held: 10.35 along a, 9.78 along b and 9.41 along c, with a mean of 9.85. Well below the gap and above the vibrations, the mean gives a refractive index of 3.138, and the birefringence is 0.150. In RPBE, whose gaps are usually too narrow, the least direct gap is only 0.76 eV, so the index and the figures that follow from it may be too large. In our tests r²SCAN's ε∞ was 7% above measurement in GaAs, but 29% in Cu₂O, whose band edge has d states.", "Born charges in e, as means over directions: Tb +3.92 (principal values +3.66, +3.77 and +4.33), Fe +4.84, O1 −2.93 (principal values −3.79, −2.93 and −2.07), O2 −2.91 (principal values −3.93, −2.52 and −2.29).", "Static permittivity, with the ions free and the cell held: 56.5 along a, 56.2 along b and 52.5 along c, with a mean of 55.1. Of the 45.2 that the ions add to the mean, 9.09 comes from the vibration at 177 cm⁻¹ (kinetic energy 53% Fe and 39% O), 7.32 from that at 136 cm⁻¹ (55% O and 38% Fe) and 7.20 from that at 192 cm⁻¹ (67% O, 17% Tb and 16% Fe). The lowest vibration that adds 0.1 or more is at 87 cm⁻¹ (72% Tb and 25% Fe), and adds 1.25. The polar vibrations' mean frequency, weighted by what each adds and taken over inverse squares, is 170 cm⁻¹.", "Optical vibrations at Γ, without the longitudinal shift, run from 65 to 535 cm⁻¹, and number 57. The lowest one's kinetic energy is 78% Tb, 11% Fe and 11% O, and the highest one's 100% O. With the field that a long polar wave brings, the highest frequency in any direction is 535 cm⁻¹, and that vibration's kinetic energy is 86% O and 12% Fe."], "on_the_method": {"caveats": ["In RPBE, whose gaps are usually too narrow, the least direct gap is only 0.76 eV, so the index and the figures that follow from it may be too large."]}}, "run_times": {"this_calculation": ["Our DFT code, RPBE DFPT Γ-point phonons, permittivity and Born charges with their ground state (20 atoms, 180 k-points, 720-point k-mesh for the field's response in a reduced basis, spin-polarised): 39 min on 16 vCPUs (AMD EPYC)."]}}